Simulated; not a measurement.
{"formula": "RbNbBr3Cl3", "space_group": "R3m", "property": "Bader charges", "method": {"name": "r²SCAN+rVV10, with Bader's analysis of the density", "program": "our DFT code", "known_error": "In our tests on over 100 crystals, our DFT code's and VASP's mean charges of an element differed by 0.01 e in the median, and by about 0.3 e at most, in perchlorates, where our DFT code's match a calculation with all the electrons."}, "notes": ["A Bader charge is not an oxidation state: in a salt it's usually smaller, and in an alloy it also counts how the atoms share the space.", "Our own script averages the atoms' charges, and gives any maximum of the density on a bond between two like atoms of a non-metal or metalloid to those atoms.", "The remaining notes are on the crystal's structure and ground state.", "The gap of a halide in r²SCAN+rVV10 is typically 25 to 35% too narrow, by our tests."], "values": {"mean_charges_e": {"Rb": 0.88, "Nb": 2.33, "Br": -0.5, "Cl": -0.57}, "mean_basin_volumes_Å3": {"Rb": 28.0, "Nb": 11.3, "Br": 36.5, "Cl": 32.1}}, "structure": {"cell": {"a": 7.269, "c": 17.283}, "sites": [["Rb", "3a", 0, 0, 0], ["Nb", "3a", 0, 0, 0.2528], ["Br", "9b", 0.1633, 0.8367, 0.3374], ["Cl", "9b", 0.1792, 0.8208, 0.8409]], "relaxed_in": "r²SCAN+rVV10", "starting_structure": "a calculated one, made by putting other elements into a structure from the Materials Project or the Crystallography Open Database and relaxing it with the learned potential PET-OMat"}, "ground_state": {"method": "r²SCAN+rVV10", "program": "our DFT code", "energy_above_hull_meV_per_atom": 33, "magnetic_order": "none"}, "notes_on_the_results": {"notes": ["The basins leave out 7% of the cell, where the density is under 0.001 electrons per bohr³."]}, "run_times": {"this_property": ["Our DFT code, r²SCAN+rVV10 single point with Bader charges (8 atoms, 175 k-points): 42 s on 4 vCPUs (Intel Xeon)."]}}